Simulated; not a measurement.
{"formula": "RbTlAu2S2", "space_group": "Amm2", "property": "Bader charges", "method": {"name": "r²SCAN+rVV10, with Bader's analysis of the density", "program": "our DFT code", "known_error": "In our tests on over 100 crystals, our DFT code's and VASP's mean charges of an element differed by 0.01 e in the median, and by about 0.3 e at most, in perchlorates, where our DFT code's match a calculation with all the electrons."}, "notes": ["A Bader charge is not an oxidation state: in a salt it's usually smaller, and in an alloy it also counts how the atoms share the space.", "Our own script averages the atoms' charges, and gives any maximum of the density on a bond between two like atoms of a non-metal or metalloid to those atoms.", "The values leave out spin–orbit coupling.", "The remaining notes are on the crystal's structure and ground state.", "The gap in r²SCAN+rVV10 is typically 20 to 30% too narrow, by our tests.", "With spin–orbit coupling a gap in r²SCAN+rVV10 is usually too narrow, so it needn't be nearer the real one than the gap without."], "values": {"mean_charges_e": {"Rb": 0.81, "Tl": 0.6, "Au": -0.01, "S": -0.69}, "mean_basin_volumes_Å3": {"Rb": 25.6, "Tl": 30.0, "Au": 27.8, "S": 27.0}}, "structure": {"cell": {"a": 6.385, "b": 6.419, "c": 8.065}, "sites": [["Rb", "2a", 0, 0, 0], ["Tl", "2b", 0.5, 0, 0.2778], ["Au", "4c", 0.2533, 0, 0.6129], ["S", "2a", 0, 0, 0.4067], ["S", "2b", 0.5, 0, 0.825]], "relaxed_in": "r²SCAN+rVV10", "starting_structure": "a calculated one from the Open Quantum Materials Database"}, "ground_state": {"method": "r²SCAN+rVV10", "program": "our DFT code", "energy_above_hull_meV_per_atom": 19, "magnetic_order": "none"}, "run_times": {"this_property": ["Our DFT code, r²SCAN+rVV10 single point with Bader charges (6 atoms, 216 k-points): 48 s on 4 vCPUs (Intel Xeon)."]}}